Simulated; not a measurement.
{"formula": "Zn2Sn2As3P", "space_group": "C2", "property": "point defect", "of": {"defect": "As on P's site"}, "method": {"name": "HSE06 supercell at one k-point, with the atoms held where r²SCAN+rVV10 left them after a search in PBEsol, and corrected for its size", "program": "VASP 6.6.1, with our DFT code for the band gap and the permittivities, and pydefect 0.10.1 for the correction", "known_error": "This sort of defect wasn't checked systematically, but donors' levels deeper than 0.1 eV were 0.3 eV from measured ones on average, and anion vacancies' 0.5 eV."}, "notes": ["Charges from +2 to −2 were calculated, in a supercell of 48 atoms whose images lie 10.8 Å apart. There, at one mean-value k-point, away from Γ, VASP relaxed 14 defect structures with PBEsol, and then, with r²SCAN+rVV10, the best at each charge that the defect held. A relaxation stops, often at its first step in the second functional, once it is predicted to gain under 4 meV more in the first or 8 meV in the second, and that gain is counted. One that runs out of steps may have up to 50 meV left. The size correction (after Kumagai and Oba) uses a static permittivity of 14.5 to 15.1 by axis.", "An electron that might trap itself beside it wasn't sought. Only the nearest neighbours are listed, so longer bonds may be left out."], "caution": "The crystal's structure or ground state is in some doubt; see the notes after the results.", "values": {"host_band_gap_eV": 0.97, "stable_charges": [0], "transition_levels": []}, "structure": {"cell": {"a": 12.968, "b": 5.792, "c": 5.775, "beta": 116.44}, "sites": [["Zn", "4c", 0.1206, 0, 0.8604], ["Sn", "4c", 0.1244, 0.4877, 0.3776], ["As", "2a", 0, 0.7662, 0], ["As", "4c", 0.2499, 0.7416, 0.7769], ["P", "2b", 0, 0.2252, 0.5]], "relaxed_in": "r²SCAN+rVV10", "starting_structure": "a calculated one from the Open Quantum Materials Database"}, "ground_state": {"method": "r²SCAN+rVV10", "program": "our DFT code", "energy_above_hull_meV_per_atom": 2, "magnetic_order": "none"}, "notes_on_the_results": {"notes": ["VASP then ran HSE06 on one of the defect's structures and on the perfect cell, with the atoms held. Those are the states that were stable in r²SCAN or might become so, and the hybrid hasn't tested any other charge. The valence-band top is the perfect cell's highest level, moved by r²SCAN's step from its k-point to the true top, and the gap of 1.0 eV is HSE06's by our DFT code. These values leave out spin–orbit coupling, which narrows the ground state's gap by 0.07 eV.", "The defect is neutral at every Fermi level, with no level found in the gap. No positive state was found to be stable in the gap. No negative state was found to be stable in the gap.", "Counting from the valence-band top, the study from r²SCAN+rVV10's energies, in the same gap, has no level in the gap.", "At a charge of 0, it has 2 Zn at 2.44 Å and 2 Sn at 2.60 Å, where P had 2 Zn at 2.36 Å and 2 Sn at 2.54 Å.", "The remaining notes are on the crystal's structure and ground state.", "At its size, the gap in r²SCAN+rVV10 is typically 20 to 40% too narrow, by our tests, and can be under half the real one."]}, "run_times": {"this_property": ["Our DFT code, r²SCAN single point, 2 runs (8 atoms): 11 s (48 k-points) and 22 s (200 k-points) on 4 vCPUs (AMD EPYC).", "Our DFT code, r²SCAN single point with band energies (8 atoms, 135 k-points, bands at 172 k-points): 15 s on 16 vCPUs (AMD EPYC).", "Our DFT code, r²SCAN single point with band energies, 2 runs (8 atoms): 12 s (5×5×5 k-mesh, bands at 4 k-points) and 19 s (135 k-points, bands at 5 k-points) on 4 vCPUs (AMD EPYC).", "Our DFT code, HSE06 single point with band energies (8 atoms, 75 k-points, bands at 3 k-points): 1.9 min on 16 vCPUs (AMD EPYC).", "Our DFT code, r²SCAN DFPT Γ-point phonons, permittivity and Born charges with their ground state (8 atoms, 200 k-points, further k-points of its own for the field's response): 3.7 min on 16 vCPUs (AMD EPYC).", "pydefect, finite-size charge corrections, 14 runs: 2 to 3 s each on 4 vCPUs, summing to 38 s.", "Its runs, timed or not, include those on the perfect crystal, and the semilocal search for the defect's structures."]}}